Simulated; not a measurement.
{"property": "hyperfine couplings of a paramagnetic defect, as ESR and ENDOR would see them", "host": "Hf₀.₅Zr₀.₅O₂ in hafnia's polar orthorhombic form, with Hf and Zr in alternate (001) planes", "formula": "HfZrO4", "defect": "C on a site of O next to Si on a site of Hf", "symbol": "C_O–Si_Hf", "charge": 1, "spin_S": "1/2", "lies_on": "site 2 of O's 4 kinds (2 Hf and 1 Zr at a mean 2.11 Å in the crystal)", "method": "Every coupling is calculated by DFT, and not measured, in the plane-wave PAW program VASP 6.6.1 (a patched build), with the tensors as in Szász, Hornos, Marsman and Gali (Phys. Rev. B 88, 075202). Each is under its method's name: the screened hybrid HSE06; DD-PBE0, an unscreened hybrid with a share of 1/ε∞ = 0.205 of exact exchange (with ε∞ from r²SCAN in our DFT code); the meta-GGA r²SCAN; or the GGA PBEsol. With less exact exchange a trapped carrier tends to spread further. The cell has 144 sites, on r²SCAN's lattice from our DFT code, with the Γ point alone, a cutoff of 400 eV and the PAW files C, Hf_sv, O, Si_GW and Zr_sv_GW. The starting structure and the spin came from an earlier search over sites, shapes and spins, in r²SCAN and HSE06 in our DFT code. HSE06 relaxed it at that spin, aiming at forces under 0.05 eV/Å. Each method was then made self-consistent at that one structure and spin, from HSE06's orbitals. The contact term includes VASP's perturbative term for the core's polarisation at C and O, which VASP finds with a GGA's potential in every method. It leaves out the frozen core's polarisation at Hf, Si and Zr. No quadrupole coupling is given for Hf, as the field gradient there depends too much on the PAW file or on spin–orbit coupling. The calculation is scalar-relativistic, with no spin–orbit coupling, and so has no g shift and no orbital term. It has no vibrations either. Nuclear spins, moments and abundances are from EasySpin's table, after Stone (IAEA INDC(NDS)-0658 and 0650).", "lab_check": "For nuclei other than transition-metal guests' own, the method passed its check against 73 measured couplings of 45 centres: HSE06's median error in a coupling's size was 7%, with 65 within 30%. DD-PBE0's was 7%, r²SCAN's 10% and PBEsol's 19%. HSE06's median error in 16 measured quadrupole couplings' sizes was 8%, and 58 of 71 centres had the point group of their source's model. Signs weren't checked, and many of the measured values were read from abstracts or from others' tables. Another 8 measured centres have no finished calculation.", "known_error": "In tests in HSE06 on a few centres, the largest coupling of the atom with the most spin changed by up to 7% in a cell twice as large (5 centres, in SiC, AlN, Si₃N₄ and HfO₂), by up to 3% with a higher cutoff and finer grids (9 centres), and by under 1% when relaxed further (10). In the first two of those tests, weaker couplings changed by up to 11% and 6%. All of those were at the Γ point. For five more centres in smaller cells of InGaZnO₄, In₂O₃ and ZnO, three of them at a mean-value point, the higher cutoff and finer grids changed none by over 4%. In narrower gaps the spin reaches further, and the errors are larger: for Se⁺ in Si, in PBEsol, 512 sites on a mesh changed the nearest Si's coupling by about 20%, and a weaker one by over a factor of two. Each PAW file was tested on a few small radicals or free ions, against all-electron X2C in PySCF in the same functional, with the coupling's operator by our own code. Each isotope below has VASP's error in a for the worst test with s-like spin, and for the worst with pure p or d spin, whose a comes from polarisation alone, where there was such a test. Those errors are percentages of the all-electron HSE06 value, and a positive one lies on the side away from zero. With p or d spin, much of r²SCAN's and PBEsol's difference from HSE06 in a is this error in the core's treatment, so b and the atoms' spins compare the functionals more fairly. The field gradients weren't tested in that way. Quadrupole couplings of B, Zn, Ga, Ge and In may be somewhat off. Searching 61 defects again, with three times the random moves, found a lower state at 7 of their 183 stable charges (4%).", "definitions": "Couplings are for H = S·A·I, with the state's whole spin S, and include the sign of the isotope's magnetic moment. The isotropic part a is the contact term. The axial part b is half of the dipolar principal value of largest size, so an axial tensor has a + 2b along its axis and a − b across it. At g = 2, 28.0 MHz splits a line by 1 mT. Vzz is the electric field gradient's principal value of largest size, and η is |Vxx − Vyy|/|Vzz|. In the methods other than HSE06, b and Vzz are from the principal values whose axes lie nearest to HSE06's. An atom's spin is the net spin, in electrons, of all the space that is nearer to it than to any other atom, so a vacancy's is shared among its neighbours. The parts by angular momentum are those within its PAW sphere, which misses much of a diffuse orbital and can take in some of a neighbour's. Places are in Å from the defect's middle. They and the axes are in the Cartesian frame of the primitive cell below. A small v is a vacancy.", "notes": ["A small a of Zr is rough, and wasn't used in finding the point group. The couplings were calculated with VASP's fine grid doubled. "], "structure_in_HSE06": {"in_words": "One Si lies 0.78 Å from a 7-fold site of Hf, with 3 O at 1.65 to 1.70 Å and 1 C at 1.85 Å. One C lies between the sites, with 1 O at 1.44 Å, 1 Si at 1.85 Å and 1 Zr at 2.45 Å. A 3-fold site of O is empty, 2.44 Å from the Si and 1.17 Å from the C. Those two atoms are 1.85 Å apart.", "atoms_as_element_x_y_z_spin": ["Si 0.26 0.95 0.98 0.03", "C 0.38 -0.18 -0.48 0.75", "O 1.80 -0.25 -0.65 0.08", "O -1.03 1.85 1.45 0.00", "O 0.73 -0.02 2.26 0.03", "O 1.48 2.08 1.35 0.00", "Zr 0.01 -1.71 -2.36 -0.01", "Hf -2.50 -1.83 0.30 0.00", "O -1.33 -2.91 -1.02 0.00", "O -3.16 -0.11 -0.51 0.00", "O -1.79 -0.76 1.95 0.01", "O 0.86 -0.08 -3.21 0.02", "O -1.78 -0.75 -3.04 0.00", "O 1.30 -2.81 -1.06 0.01", "O 1.50 2.44 -1.20 0.01"]}, "spin_on_all_atoms_by_element": {"HSE06": {"C": 0.75, "Hf": 0.01, "O": 0.2, "Si": 0.03, "Zr": 0.01}, "DD-PBE0": {"C": 0.74, "Hf": 0.01, "O": 0.21, "Si": 0.03, "Zr": 0.01}, "r²SCAN": {"C": 0.75, "Hf": 0.01, "O": 0.21, "Si": 0.03, "Zr": 0.01}, "PBEsol": {"C": 0.69, "Hf": 0.02, "O": 0.24, "Si": 0.03, "Zr": 0.02}}, "isotopes": {"¹³C": {"I": "1/2", "γ/2π_MHz/T": 10.708, "natural_abundance_percent": 1.07, "tests_on_radicals": {"with s-like spin": {"all_electron_a_in_HSE06_MHz": 288, "VASP's_error_percent": {"HSE06": 1, "r²SCAN": 9, "PBEsol": 5}}, "with pure p spin": {"all_electron_a_in_HSE06_MHz": 83.2, "VASP's_error_percent": {"HSE06": 5, "r²SCAN": 40, "PBEsol": 19}}, "VASP's_error_in_b_in_HSE06_percent": 3}}, "²⁹Si": {"I": "1/2", "γ/2π_MHz/T": -8.465, "natural_abundance_percent": 4.6832, "tests_on_radicals": {"with s-like spin": {"all_electron_a_in_HSE06_MHz": -416, "VASP's_error_percent": {"HSE06": 1, "r²SCAN": -5, "PBEsol": 2}}, "with pure p spin": {"all_electron_a_in_HSE06_MHz": -145, "VASP's_error_percent": {"HSE06": 3, "r²SCAN": -15, "PBEsol": 8}}, "VASP's_error_in_b_in_HSE06_percent": -1}}, "¹⁷O": {"I": "5/2", "γ/2π_MHz/T": -5.774, "Q_barn": -0.0256, "natural_abundance_percent": 0.038, "tests_on_radicals": {"with s-like spin": {"all_electron_a_in_HSE06_MHz": -275, "VASP's_error_percent": {"HSE06": 3, "r²SCAN": 15, "PBEsol": 6}}, "with pure p spin": {"all_electron_a_in_HSE06_MHz": -58.8, "VASP's_error_percent": {"HSE06": 5, "r²SCAN": 69, "PBEsol": 19}}, "VASP's_error_in_b_in_HSE06_percent": 2}}, "¹⁷⁷Hf": {"I": "7/2", "γ/2π_MHz/T": 1.728, "Q_barn": 3.37, "natural_abundance_percent": 18.6, "tests_on_radicals": {"with pure d spin": "none", "with s-like spin": {"all_electron_a_in_HSE06_MHz": 511, "VASP's_error_percent": {"HSE06": 10, "r²SCAN": 10, "PBEsol": 12}}, "VASP's_error_in_b_in_HSE06_percent": -7}}, "⁹¹Zr": {"I": "5/2", "γ/2π_MHz/T": -3.975, "Q_barn": -0.176, "natural_abundance_percent": 11.22, "tests_on_radicals": {"with pure d spin": {"all_electron_a_in_HSE06_MHz": 241, "VASP's_error_percent": {"HSE06": 16, "r²SCAN": 58}}, "with s-like spin": {"all_electron_a_in_HSE06_MHz": -255, "VASP's_error_percent": {"HSE06": -12, "r²SCAN": -9, "PBEsol": -10}}, "VASP's_error_in_b_in_HSE06_percent": 0}}}, "about_the_shells": "No symmetry was imposed on the runs. The approximate point group has those of the crystal's operations that keep the nearby atoms within 0.07 Å (0.2 Å in a flexible network, if its bonds match), and the main spins and their couplings within 15%, in HSE06 or on a mesh if one was run. Spins and tensors are averaged over it, since the supercell and its k-point often have less symmetry than the defect. Where they split like nuclei by more than that, the group found is too low. A shell is the nuclei of one element that lie about as far from the defect's middle and whose principal values match within about 5% of the largest, by symmetry or by chance. Its values are their mean, and its place, neighbours and axis are those of one of them. Only the defect's own atoms, those with the most spin and the most strongly coupled are given, and none that lies nearly as close to the defect's image in the next cell. The values are for one frozen structure, whose spin can be gathered on fewer atoms than ESR finds. A real centre that hops or tunnels between like distortions shows their average, and one on another of the host's sites may differ.", "approximate_point_group": "C1", "shells": [{"nucleus": "¹³C", "count": 1, "role": "the defect's own and the one with the most spin in HSE06", "place_Å": "0.38 -0.18 -0.48", "neighbours": "1 O at 1.44 Å, 1 Si at 1.85 Å and 1 Zr at 2.45 Å", "spin_on_each_atom": {"HSE06": 0.75, "DD-PBE0": 0.743, "r²SCAN": 0.746, "PBEsol": 0.692}, "spin_in_its_sphere_in_HSE06": {"s": 0.027, "p": 0.373}, "isotropic_a_MHz": {"HSE06": 103, "DD-PBE0": 99.0, "r²SCAN": 172, "PBEsol": 80.0}, "core's_part_of_a_in_HSE06_MHz": -79.9, "axial_b_MHz": {"HSE06": 69.6, "DD-PBE0": 69.2, "r²SCAN": 71.8, "PBEsol": 63.6}, "principal_values_in_HSE06_MHz": [242, 35.8, 31.3], "axis_of_b_in_HSE06": "0.08 -0.70 0.71"}, {"nucleus": "²⁹Si", "count": 1, "role": "the defect's own", "place_Å": "0.26 0.95 0.98", "from_the_nearest_atom_with_the_most_spin_Å": 1.85, "neighbours": "3 O at 1.65 to 1.70 Å and 1 C at 1.85 Å", "spin_on_each_atom": {"HSE06": 0.028, "DD-PBE0": 0.029, "r²SCAN": 0.025, "PBEsol": 0.031}, "spin_in_its_sphere_in_HSE06": {"s": -0.005, "p": 0.001, "d": 0.011}, "isotropic_a_MHz": {"HSE06": 45.3, "DD-PBE0": 43.5, "r²SCAN": 44.7, "PBEsol": 38.4}, "axial_b_MHz": {"HSE06": -2.98, "DD-PBE0": -2.99, "r²SCAN": -2.98, "PBEsol": -3.1}, "principal_values_in_HSE06_MHz": [49.2, 47.4, 39.4], "axis_of_b_in_HSE06": "0.11 0.87 -0.48"}, {"nucleus": "¹⁷O", "count": 1, "place_Å": "1.80 -0.25 -0.65", "from_the_nearest_atom_with_the_most_spin_Å": 1.44, "neighbours": "1 C at 1.44 Å, 1 Hf at 2.13 Å and 2 Zr at 2.26 to 2.87 Å", "spin_on_each_atom": {"HSE06": 0.076, "DD-PBE0": 0.077, "r²SCAN": 0.078, "PBEsol": 0.083}, "spin_in_its_sphere_in_HSE06": {"s": 0.001, "p": 0.049}, "isotropic_a_MHz": {"HSE06": -6.79, "DD-PBE0": -6.09, "r²SCAN": -18.1, "PBEsol": -1.49}, "core's_part_of_a_in_HSE06_MHz": 9.44, "axial_b_MHz": {"HSE06": -13.2, "DD-PBE0": -13.3, "r²SCAN": -12.4, "PBEsol": -13.5}, "principal_values_in_HSE06_MHz": [-33.3, 7.67, 5.24], "axis_of_b_in_HSE06": "0.12 -0.69 0.71", "quadrupole_coupling_eQVzz/h_MHz": {"HSE06": -7.69, "DD-PBE0": -7.63, "r²SCAN": -7.64, "PBEsol": -7.1}, "η_in_HSE06": 0.69}, {"nucleus": "¹⁷⁷Hf", "count": 1, "place_Å": "2.91 -1.86 0.19", "from_the_nearest_atom_with_the_most_spin_Å": 3.11, "neighbours": "7 O at 2.09 to 2.24 Å", "spin_on_each_atom": {"HSE06": 0.008, "DD-PBE0": 0.009, "r²SCAN": 0.009, "PBEsol": 0.01}, "spin_in_its_sphere_in_HSE06": {"s": 0.001, "p": 0.001, "d": 0.008}, "isotropic_a_MHz": {"HSE06": 23.9, "DD-PBE0": 24.5, "r²SCAN": 24.4, "PBEsol": 27.7}, "axial_b_MHz": {"HSE06": 1.33, "DD-PBE0": 1.36, "r²SCAN": 1.18, "PBEsol": 1.56}, "principal_values_in_HSE06_MHz": [26.5, 22.6, 22.5], "axis_of_b_in_HSE06": "-0.44 0.78 -0.44"}, {"nucleus": "¹⁷O", "count": 1, "place_Å": "0.73 -0.02 2.26", "from_the_nearest_atom_with_the_most_spin_Å": 2.76, "neighbours": "1 Si at 1.66 Å and 2 Zr at 2.10 to 2.20 Å", "spin_on_each_atom": {"HSE06": 0.027, "DD-PBE0": 0.028, "r²SCAN": 0.029, "PBEsol": 0.031}, "spin_in_its_sphere_in_HSE06": {"s": 0.001, "p": 0.018}, "isotropic_a_MHz": {"HSE06": -12.2, "DD-PBE0": -12.0, "r²SCAN": -13.4, "PBEsol": -11.1}, "core's_part_of_a_in_HSE06_MHz": 3.06, "axial_b_MHz": {"HSE06": -4.19, "DD-PBE0": -4.24, "r²SCAN": -4.59, "PBEsol": -4.47}, "principal_values_in_HSE06_MHz": [-20.5, -8.01, -7.9], "axis_of_b_in_HSE06": "0.13 0.28 0.95", "quadrupole_coupling_eQVzz/h_MHz": {"HSE06": -2.26, "DD-PBE0": -2.24, "r²SCAN": -2.18, "PBEsol": -2.04}, "η_in_HSE06": 0.87}, {"nucleus": "⁹¹Zr", "count": 1, "place_Å": "2.54 1.00 -2.39", "from_the_nearest_atom_with_the_most_spin_Å": 3.12, "neighbours": "7 O at 2.09 to 2.26 Å", "spin_on_each_atom": {"HSE06": 0.01, "DD-PBE0": 0.01, "r²SCAN": 0.011, "PBEsol": 0.013}, "spin_in_its_sphere_in_HSE06": {"s": 0.003, "p": 0.001, "d": 0.007}, "isotropic_a_MHz": {"HSE06": -13.5, "DD-PBE0": -13.9, "r²SCAN": -12.8, "PBEsol": -16.4}, "axial_b_MHz": {"HSE06": -1.71, "DD-PBE0": -1.76, "r²SCAN": -1.6, "PBEsol": -2.08}, "principal_values_in_HSE06_MHz": [-17.0, -12.0, -11.7], "axis_of_b_in_HSE06": "-0.24 -0.60 0.76", "quadrupole_coupling_eQVzz/h_MHz": {"HSE06": -38.8, "DD-PBE0": -38.9, "r²SCAN": -37.9, "PBEsol": -38.9}, "η_in_HSE06": 0.81}, {"nucleus": "⁹¹Zr", "count": 1, "place_Å": "0.01 -1.71 -2.36", "from_the_nearest_atom_with_the_most_spin_Å": 2.45, "neighbours": "7 O at 2.02 to 2.87 Å and 1 C at 2.45 Å", "spin_on_each_atom": {"HSE06": -0.01, "DD-PBE0": -0.009, "r²SCAN": -0.012, "PBEsol": -0.004}, "spin_in_its_sphere_in_HSE06": {"s": -0.003, "p": -0.001, "d": -0.007}, "isotropic_a_MHz": {"HSE06": 15.0, "DD-PBE0": 14.1, "r²SCAN": 16.2, "PBEsol": 11.4}, "axial_b_MHz": {"HSE06": 0.78, "DD-PBE0": 0.74, "r²SCAN": 0.75, "PBEsol": 0.52}, "principal_values_in_HSE06_MHz": [16.6, 14.7, 13.8], "axis_of_b_in_HSE06": "-0.22 0.52 0.82", "quadrupole_coupling_eQVzz/h_MHz": {"HSE06": 31.3, "DD-PBE0": 31.2, "r²SCAN": 31.3, "PBEsol": 30.8}, "η_in_HSE06": 0.92}, {"nucleus": "¹⁷O", "count": 1, "place_Å": "0.86 -0.08 -3.21", "from_the_nearest_atom_with_the_most_spin_Å": 2.78, "neighbours": "2 Zr at 2.02 to 2.16 Å and 1 Hf at 2.08 Å", "spin_on_each_atom": {"HSE06": 0.023, "DD-PBE0": 0.024, "r²SCAN": 0.025, "PBEsol": 0.028}, "spin_in_its_sphere_in_HSE06": {"s": 0.001, "p": 0.017}, "isotropic_a_MHz": {"HSE06": -8.91, "DD-PBE0": -8.74, "r²SCAN": -10.4, "PBEsol": -8.18}, "core's_part_of_a_in_HSE06_MHz": 2.77, "axial_b_MHz": {"HSE06": -3.62, "DD-PBE0": -3.68, "r²SCAN": -3.98, "PBEsol": -4.09}, "principal_values_in_HSE06_MHz": [-16.1, -5.39, -5.19], "axis_of_b_in_HSE06": "-0.35 0.42 0.84", "quadrupole_coupling_eQVzz/h_MHz": {"HSE06": 1.55, "DD-PBE0": 1.51, "r²SCAN": 1.4, "PBEsol": 1.28}, "η_in_HSE06": 0.42}], "agreement_between_methods": {"about": "Each is against HSE06. The overlap is 1 − Σ|s − s′|/Σ(|s| + |s′|) over all atoms, and is 1 where their spins are the same. The counts and the mean are over the shells above that have a principal value of 5 MHz or more in HSE06, and the mean is of the changes' sizes, in the principal value whose axis lies nearest to that of HSE06's largest. DD-PBE0 has nearly HSE06's share of exact exchange in this host, so their agreement is little test.", "DD-PBE0": {"overlap_of_the_atoms'_spins": 0.99, "shells_with_the_same_sign_of_a": "8 of 8", "same_strongest_shell": true, "mean_change_in_the_largest_principal_value_percent": 2}, "r²SCAN": {"overlap_of_the_atoms'_spins": 0.99, "shells_with_the_same_sign_of_a": "8 of 8", "same_strongest_shell": true, "mean_change_in_the_largest_principal_value_percent": 12}, "PBEsol": {"overlap_of_the_atoms'_spins": 0.94, "shells_with_the_same_sign_of_a": "8 of 8", "same_strongest_shell": true, "mean_change_in_the_largest_principal_value_percent": 14}}, "host_crystal": {"space_group": "Pc", "primitive_cell_Å": ["0.0000 5.0511 0.0000", "-0.0077 0.0000 5.0781", "5.2654 0.0000 -0.0080"], "supercell_matrix": [[-2, 1, -1], [1, -2, -1], [-1, -2, 1]], "nearest_image_Å": 12.5}, "run_times": ["a rough start in PBEsol or PBEsol+U, an HSE06 relaxation, and the couplings in HSE06 and then in the three other methods, in VASP (144 atoms): 12,132 s on 16 vCPUs (Intel Xeon)."]}